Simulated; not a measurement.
{"material": "amorphous B₆₇N₃₃ at 3.014 g/cm³", "family": "covalent amorphous films", "design": {"base": "B", "second": "N", "second_percent": 33, "third": null, "third_percent": 0, "fourth": null, "fourth_percent": 0, "packing": 95}, "nominal_atomic_percent": {"B": 67.0, "N": 33.0}, "method": "One cell of this glass, which learned potentials quenched from the melt and DFT then relaxed. One cell's values scatter about the glass's. Springs hindered gas molecules from forming while it was hot, and where there is Si they also hinder any O from bonding to C or H. The density is an input. So fast a quench leaves far more dangling bonds than a real film has, and the composition may really crystallise or unmix. VASP then calculated the cells in r²SCAN+rVV10 at one k-point, without spin. A cell counts as relaxed if no force is over 0.15 eV/Å. A learned potential proposes how the ions follow a strain or a field, and directions in which it slides are pinned. That can leave one cell's modulus a fifth too high. The moduli are Voigt's averages, an upper bound. Neighbours are counted within 0.4 Å of the sum of their covalent radii but not across four-membered rings, and their means are over the atoms other than hydrogen. The mean bond length averages each kind of bond's median, and leaves out bonds to hydrogen. The formation energy is from the elements' crystals and molecules, whose runs had their own cutoff and k-meshes, with no correction. The electrons' responses are plain r²SCAN's. The spectrum is of independent electrons on a finer mesh, with the empty bands raised by HSE06's shift. The index is at 633 nm, from ε∞ in a finite field, with that spectrum's dispersion. A defect's absorption can pull a cell's index below √ε∞.", "check_against_measurements": {"summary": "Against measurements on deposited films, at their measured densities, this method's mean error, and its root-mean-square error in a change, were: Young's modulus 15% high and 31% (9 cases, and 4 with no value); index 31% high and 76% (10 cases, and 7 with no value); dielectric constant κ 4% low and 23% (13 cases, and 1 with no value). Over amorphous materials of all sorts, they were 1% high and 2% for 50 bond lengths, and 1% high and 13% for 53 coordination numbers. The index did no better than predicting no change. No formation energy or thermal conductivity was compared.", "properties": {"Young's modulus": {"bar": "missed, with an error in a change of 31%, against a bar of 22% and 143% for predicting no change", "least_change_taken_as_resolved": "37%"}, "dielectric constant κ": {"bar": "missed, with an error in a change of 23%, against a bar of 15% and 40% for predicting no change", "least_change_taken_as_resolved": "27%"}, "mean bond length": {"bar": "missed, with an error in a change of 2.7% among films, against a bar of 2% and 22% for predicting no change", "least_change_taken_as_resolved": "4%"}, "mean coordination number": {"bar": "missed, with an error in a change of 13% (15% among films), against a bar of 10% and 69% for predicting no change", "least_change_taken_as_resolved": "17%"}}, "failed": {"refractive index": "an error in a change of 76%, against a bar of 3.5% and 18% for predicting no change"}}, "atoms_in_the_cell": {"B": 67, "N": 33}, "density_g_per_cm3": 3.014, "youngs_modulus_gpa": 513.328, "mean_coordination": 4.34, "mean_bond_length_angstrom": 1.627, "formation_energy_ev_per_atom": -0.411, "pressure_gpa": 16.964, "bulk_modulus_gpa": 299.758, "shear_modulus_gpa": 211.318, "hse06_gap_between_levels_at_gamma_ev": 0.377, "failures": ["It gave no response to a field. Its ε∞ was very uneven or far too large, as a level in the gap can make it, and is left out."], "structure_from_the_learned_potential": {"cubic_cell_side_angstrom": 8.679, "positions_angstrom": {"B": [[1.829, 6.782, 5.323], [8.334, 4.349, 5.147], [6.213, 2.832, 6.661], [8.374, 2.402, 1.347], [2.891, 6.682, 2.678], [5.251, 1.469, 6.211], [4.662, 7.511, 7.568], [3.202, 1.941, 8.073], [2.64, 4.095, 1.197], [4.757, 1.068, 4.492], [4.386, 0.997, 0.202], [5.809, 5.785, 2.382], [3.553, 5.38, 1.899], [5.213, 3.475, 3.277], [3.598, 8.206, 2.827], [7.072, 6.798, 0.863], [1.575, 6.553, 3.678], [5.158, 5.355, 8.676], [8.536, 7.7, 6.893], [6.409, 1.057, 3.531], [2.037, 1.481, 6.738], [8.288, 6.404, 2.417], [4.92, 7.222, 4.594], [0.582, 8.117, 3.741], [4.246, 5.303, 6.287], [7.486, 4.717, 0.76], [3.628, 3.482, 7.821], [6.037, 2.604, 1.61], [2.92, 8.069, 5.54], [6.324, 7.62, 6.843], [0.332, 4.228, 3.585], [3.173, 5.551, 3.907], [3.058, 2.947, 3.809], [2.455, 4.044, 5.629], [1.77, 1.631, 0.285], [3.854, 0.943, 6.932], [7.639, 2.568, 3.693], [6.892, 0.497, 0.457], [7.122, 6.115, 7.183], [0.568, 8.477, 1.252], [5.522, 5.031, 4.278], [6.534, 4.146, 5.525], [4.253, 3.498, 1.475], [7.565, 0.246, 7.556], [0.367, 3.434, 6.46], [0.929, 3.801, 8.28], [1.219, 4.761, 1.728], [6.22, 0.563, 5.132], [4.793, 3.018, 5.637], [4.744, 7.645, 1.49], [2.645, 7.937, 8.424], [6.992, 1.338, 6.437], [7.021, 6.921, 4.415], [0.641, 6.291, 0.03], [7.677, 2.79, 5.727], [0.555, 5.165, 6.489], [7.127, 0.001, 2.481], [1.163, 8.53, 5.908], [0.663, 0.411, 7.484], [3.19, 2.034, 1.153], [1.442, 1.694, 4.691], [2.654, 0.979, 2.439], [2.682, 5.629, 7.739], [7.225, 5.605, 5.454], [7.761, 1.293, 4.841], [6.05, 2.928, 8.358], [1.846, 8.002, 2.591]], "N": [[1.981, 5.474, 6.24], [4.277, 5.858, 4.964], [7.148, 5.554, 1.973], [4.382, 2.575, 4.229], [5.798, 6.473, 3.599], [4.834, 3.856, 0.046], [8.614, 6.267, 7.289], [2.456, 4.252, 8.342], [4.121, 8.175, 0.262], [0.336, 4.856, 0.524], [8.086, 0.83, 1.506], [8.659, 3.082, 2.798], [2.251, 1.807, 3.573], [2.061, 6.637, 8.506], [2.531, 4.23, 4.138], [3.932, 8.408, 4.368], [7.942, 7.556, 3.356], [0.698, 2.541, 0.299], [6.136, 7.785, 5.336], [4.771, 6.004, 1.346], [3.826, 3.892, 6.342], [0.724, 5.529, 2.908], [5.755, 1.564, 0.484], [3.506, 8.175, 6.879], [6.333, 2.488, 3.039], [0.443, 0.59, 4.736], [4.306, 5.977, 7.553], [6.291, 7.971, 1.338], [1.6, 2.689, 5.874], [7.093, 3.291, 0.805], [6.648, 5.666, 8.496], [1.466, 0.191, 0.083], [8.567, 7.121, 1.019]]}}, "structure_relaxed_by_dft": {"cubic_cell_side_angstrom": 8.679, "positions_angstrom": {"B": [[1.988, 6.672, 5.32], [8.342, 4.309, 5.119], [6.232, 2.859, 6.673], [8.38, 2.39, 1.289], [2.905, 6.693, 2.675], [5.321, 1.455, 6.29], [4.661, 7.494, 7.579], [3.203, 1.931, 8.056], [2.612, 4.057, 1.221], [4.747, 1.069, 4.54], [4.39, 0.981, 0.163], [5.81, 5.809, 2.398], [3.523, 5.382, 1.88], [5.162, 3.482, 3.245], [3.625, 8.23, 2.859], [7.06, 6.796, 0.87], [1.569, 6.554, 3.695], [5.137, 5.347, 0.032], [8.041, 7.517, 7.042], [6.466, 1.084, 3.556], [2.163, 1.609, 6.723], [8.291, 6.401, 2.423], [4.933, 7.251, 4.626], [0.589, 8.125, 3.771], [4.254, 5.313, 6.322], [7.479, 4.721, 0.763], [3.629, 3.476, 7.843], [6.094, 2.579, 1.607], [2.876, 8.023, 5.557], [6.302, 7.605, 6.873], [0.307, 4.218, 3.567], [3.124, 5.609, 3.972], [3.089, 2.968, 3.814], [2.494, 4.065, 5.631], [1.698, 1.601, 0.016], [3.948, 0.936, 6.979], [7.663, 2.595, 3.653], [6.87, 0.492, 0.479], [7.021, 6.009, 7.117], [0.549, 8.483, 1.216], [5.511, 5.036, 4.286], [6.542, 4.181, 5.6], [4.198, 3.501, 1.532], [7.46, 0.249, 7.57], [0.392, 3.427, 6.432], [0.928, 3.826, 8.261], [1.205, 4.744, 1.729], [6.242, 0.58, 5.142], [4.807, 3.027, 5.685], [4.742, 7.689, 1.528], [2.633, 7.938, 8.341], [7.1, 1.39, 6.411], [7.036, 6.941, 4.418], [0.643, 6.284, 0.038], [7.706, 2.804, 5.713], [0.563, 5.132, 6.464], [7.137, 0.004, 2.503], [1.326, 0.18, 5.956], [0.544, 0.172, 7.403], [3.107, 2.06, 1.127], [1.528, 1.673, 4.701], [2.703, 0.991, 2.43], [2.674, 5.616, 7.751], [7.281, 5.57, 5.338], [7.778, 1.303, 4.804], [6.032, 2.933, 8.381], [1.885, 7.997, 2.578]], "N": [[1.994, 5.442, 6.254], [4.305, 5.868, 4.991], [7.14, 5.563, 1.979], [4.401, 2.569, 4.302], [5.809, 6.495, 3.609], [4.829, 3.842, 0.095], [8.558, 6.196, 7.238], [2.457, 4.252, 8.353], [4.121, 8.178, 0.276], [0.321, 4.856, 0.514], [8.082, 0.833, 1.492], [0.01, 3.075, 2.743], [2.287, 1.838, 3.539], [2.039, 6.635, 8.475], [2.586, 4.253, 4.155], [3.949, 8.435, 4.398], [7.959, 7.569, 3.355], [0.637, 2.525, 0.152], [6.168, 7.809, 5.352], [4.76, 5.994, 1.382], [3.859, 3.901, 6.365], [0.716, 5.517, 2.905], [5.735, 1.563, 0.508], [3.489, 8.198, 6.899], [6.325, 2.511, 3.026], [0.469, 0.617, 4.72], [4.278, 5.974, 7.589], [6.292, 7.976, 1.364], [1.656, 2.745, 5.875], [7.092, 3.29, 0.794], [6.622, 5.657, 8.503], [1.393, 0.16, 8.677], [8.566, 7.12, 1.014]]}}, "run_times": ["melt and quenches on learned NEPs in LAMMPS, and an anneal on PET-MAD-S 1.6, 6 runs (100 atoms): 7,318 to 8,529 s each on 4 vCPUs (AMD EPYC).", "r²SCAN+rVV10 relaxation in VASP, 6 runs (100 atoms): 349 to 691 s each on 16 vCPUs (AMD EPYC, Intel Xeon).", "r²SCAN response to a field in VASP, 3 runs (100 atoms): 449 to 3,627 s each on 16 vCPUs (AMD EPYC, Intel Xeon).", "r²SCAN+rVV10 force constants in VASP, 2 runs (100 atoms): 542 to 613 s each on 16 vCPUs (AMD EPYC).", "r²SCAN+rVV10 elastic constants in VASP, 6 runs (100 atoms): 540 to 2,878 s each on 16 vCPUs (AMD EPYC, Intel Xeon).", "HSE06 levels in VASP, 4 runs (100 atoms): 37 to 67 s each on 16 vCPUs (AMD EPYC, Intel Xeon).", "r²SCAN optical spectrum in VASP, 4 runs (100 atoms): 131 to 226 s each on 16 vCPUs (AMD EPYC, Intel Xeon).", "r²SCAN response to a field in VASP, with no result: 1,573 s on 16 vCPUs (Intel Xeon).", "r²SCAN+rVV10 force constants in VASP, with no result: 629 s on 16 vCPUs (AMD EPYC)."]}